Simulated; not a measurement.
{"formula": "Mg4Ir2InSi", "space_group": "P-6m2", "property": "Bader charges", "method": {"name": "r²SCAN, with Bader's analysis of the density", "program": "our DFT code", "known_error": "In our tests on over 100 crystals, our DFT code's and VASP's mean charges of an element differed by 0.01 e in the median, and by about 0.3 e at most, in perchlorates, where our DFT code's match a calculation with all the electrons."}, "notes": ["Sites are numbered by element in the order of the structure's list, and are given only where an element's atoms differ by 0.05 e or more.", "A Bader charge is not an oxidation state: in a salt it's usually smaller, and in an alloy it also counts how the atoms share the space.", "Our own script averages the atoms' charges, and gives any maximum of the density on a bond between two like atoms of a non-metal or metalloid to those atoms.", "Electrons between the atoms, as in an electride, count as an atom's unless the density has a maximum there.", "The values leave out spin–orbit coupling."], "values": {"mean_charges_e": {"Mg": 1.55, "Ir": -3.04, "In": 0.02, "Si": -0.13}, "charges_of_unlike_sites_e": {"Ir1": -3.08, "Ir2": -3.0}, "mean_basin_volumes_Å3": {"Mg": 6.4, "Ir": 37.6, "In": 22.2, "Si": 21.0}}, "structure": {"cell": {"a": 4.398, "c": 8.602}, "sites": [["Mg", "2g", 0, 0, 0.3342], ["Mg", "2h", "1/3", "2/3", 0.1736], ["Ir", "1a", 0, 0, 0], ["Ir", "1d", "1/3", "2/3", 0.5], ["In", "1e", "2/3", "1/3", 0], ["Si", "1f", "2/3", "1/3", 0.5]], "relaxed_in": "r²SCAN", "starting_structure": "a calculated one from the Open Quantum Materials Database"}, "ground_state": {"method": "r²SCAN", "program": "our DFT code", "energy_above_hull_meV_per_atom": 98, "magnetic_order": "none"}, "run_times": {"this_property": ["Our DFT code, r²SCAN single point with Bader charges (8 atoms, 726 k-points): 15 s on 4 vCPUs (AMD EPYC)."]}}